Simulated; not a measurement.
{"step": "Ru(CH2CHCHCH2)(PhEt)* + O* → Ru(CH2CHCHCH)(PhEt)* + OH*", "covered_by": "O*, 10 in the cell, or 5.9 a nm²", "abbreviations": {"PhEt": "ethylbenzene, C8H10"}, "face": "Ru(10-15)", "about": "Part of a network of reactions for the thermal atomic layer deposition of Ru on itself. The slab was cut from the crystal at rev-vdW-DF2's lattice (a = 2.711, c = 4.276 Å), and is 7.2 Å thick, with its lowest 50% of atoms held. It has narrow (0001) terraces, between steps of both close-packed sorts. In rev-vdW-DF2's tests of this slab with Cl, CO and an adatom, a finer k-mesh than the energies' moved an energy of adsorption by up to 0.01 eV (0.6%), a wider cell (where the site was the same) by 0.01 eV (0.6%), and more held layers by 0.13 eV (7.0%), where the percentages are of those energies' mean size.", "method": "Plane-wave PAW DFT in our DFT code. rev-vdW-DF2 made the structures and vibrations, from starts that learned potentials proposed, and r²SCAN+rVV10, optB88-vdW and RPBE are single points on those structures. optB88-vdW is close kin to rev-vdW-DF2, so their agreement shows little. RPBE has no dispersion, so it binds large fragments too weakly, to the slab and to each other. A star marks what is adsorbed. Energies are electronic, with no zero-point energy unless they say so. PET-MAD ran with D3 dispersion. The slab is Ru100, with its lowest 50 atoms held, in a cell of 1.69 nm² by 25 Å, with a dipole correction. Its k-mesh is 2×2 shifted for structures and 2×2 shifted for energies, which are extrapolated from a Gaussian smearing of 0.2 eV. Each energy had a search for lower electronic states. rev-vdW-DF2's also tested for a magnet, and the other methods have spin only where it found one. In a bond or a structure the slab's atoms are marked (s) and the layer's (l), and z is from the slab's highest atom under the layer alone. Atoms count as bonded within 1.22 times the sum of their covalent radii plus 0.1 Å, and hollows of different stacking aren't told apart. Wavenumbers are with the slab held still, so by the reduced mass the stretch of a bond to one of its atoms is too low, by up to about half where that atom is much the lighter. The layer is held still too, so the stretch of a heavy atom's bond to one of its light atoms can be several times too low. The layer's copies are spectators, and whatever the equation names is added to them. Every structure has that same count, which stay whole on the slab but are arranged anew, and its energy is taken against the layer alone, as its own search arranged it, which needn't be the lowest way. What is added can squeeze the spectators into the rest of a small cell, which can cost more than on a wide face at this coverage. Only a metal atom that is added, bare or in a complex, may bond to spectators, and not if one of its ligands is their like. Any other bond to one counts as another species, and so as another step. Whether such a layer would form, or last at a process's temperature, isn't tested here. Each reactant and product is at its lowest found, in a cell of its own with the whole layer. But Ru(CH2CHCHCH2)(PhEt)* was sought by landing the free molecule, so a lower form may lie behind a barrier. A path may pass through such a form, and the values still count from the given one.", "the_layer_alone_in_rev-vdW-DF2": {"copies_by_their_bonds": {"O to 3 Ru": 8, "O to 2 Ru": 2}}, "search": "The learned potential PET-MAD began 18 scans and 40 guesses with the bonds half made, tried tops in 64 further arrangements of the spectators, and refined the lowest. DFT tried 2 of its lowest paths, and a lower one may exist. Moves between sites, of the spectators too, are taken to be faster than the step.", "known_errors": ["Against 15 barriers of small molecules on Ru, Rh, Ir and NiAl, derived from measurements (three are those of functionals that match molecular beams, one of them RPBE), the mean absolute error was 0.41 eV (46% of the mean size) in rev-vdW-DF2, 0.50 (55%) in r²SCAN+rVV10, 0.35 (39%) in optB88-vdW and 0.16 (18%) in RPBE. On average rev-vdW-DF2 put the 7 from the gas 0.56 eV (77%) too low, the 5 splittings on the surface 0.29 eV (31%) too low and the 3 recombinations 0.28 eV (22%) too high. In rev-vdW-DF2, 29 differences between them of over 0.2 eV (0.87 on average) were 58% off, and 86% had the right sign. So rev-vdW-DF2 missed our pass mark (0.2 eV and 25%, with differences under 50% off and 85% right in sign). RPBE met it. Trends between faces are barely tested. No measured case had a halogen, a precursor or a large ligand, or was on Mo or a silicide.", "In all 26 whole reactions that were checked against tabulated enthalpies (of metal halides, carbonyls and RuO₄), all four methods put the way from the gaseous precursor to the film too far uphill, by a mean 1.6 to 1.9 eV a molecule (47% to 57% of the mean size). Their spread doesn't show this error, and how it's shared among the steps is unknown.", "That check is of clean faces. Among spectators only two values were checked, water's binding among O on Ru and CO's barrier to burning among O on Rh (with 0.44 of a layer, against the measured 0.5), and the mean absolute error was 0.18 eV (20% of the mean size) in rev-vdW-DF2, 0.33 (37%) in r²SCAN+rVV10, 0.18 (21%) in optB88-vdW and 0.27 (30%) in RPBE. These are too few for a pass.", "A lower arrangement may exist. A fragment that is no step's reactant has seldom had such a start.", "Of 161 random states and tops on covered faces, a search twice as long from another seed found one lower by over 0.1 eV for 29 (18%), by 1.12 eV at most, and only a higher one for 25. It found one for 1 of the 2 that had none.", "In 14 random cases with no spin in the narrower cells, VASP's r²SCAN+rVV10 gave the saddles' heights over their two ends within 0.008 eV of this program's on average (1.0% of their mean size), and 0.04 eV at worst."], "outcome": "The top is a saddle that was converged on DFT's forces, with a negative curvature along its mode. DFT relaxations from its two sides gave the structures before and after it. Those could stop at 0.05 eV/Å, so either may be a shelf and no true minimum.", "top_above_the_reactants_eV": {"covered": {"rev-vdW-DF2": 1.16, "r²SCAN+rVV10": 1.11, "optB88-vdW": 1.28}}, "rise_of_the_top_from_the_clean_face_eV": {"rev-vdW-DF2": 2.42, "r²SCAN+rVV10": 2.57, "optB88-vdW": 2.21, "RPBE": 2.59, "range": "0.38 eV, 16% of their mean size (0.36 eV without RPBE)", "signs": "agree"}, "rates": {"about": "By transition-state theory, at kT/h over the highest in free energy of the top and the two sides, with no tunnelling, diffusion or count of equivalent paths. Where two fragments meet, a constant is per site, and is to be multiplied by both coverages. The adsorbate's atoms vibrate harmonically on a rigid slab, with imaginary modes and those under 50 cm⁻¹ raised to that, which understates the entropy of what is loosely bound. They leave out the layer's own vibrations and the entropy of its arrangements. The products apart have no energy here, so no rise to them is counted.", "°C": [200, 300, 400], "forward": {"rev-vdW-DF2_zero_point_change_to_the_top_eV": -0.1, "rev-vdW-DF2_prefactor_over_the_top_at_300_°C_per_s": "3.3e+12", "log10_rate_constant_per_s": {"rev-vdW-DF2": [1.2, 3.2, 4.6], "r²SCAN+rVV10": [1.7, 3.6, 5.0], "optB88-vdW": [-0.1, 2.2, 3.7], "RPBE": [-2.9, -0.2, 1.7], "range": [4.6, 3.8, 3.3], "range_without_RPBE": [1.8, 1.4, 1.3]}}}, "in_rev-vdW-DF2": {"apart": {"Ru(CH2CHCHCH2)(PhEt)*": "Ru to 5 Ru; C to 2 Ru (×2); C to 1 Ru (×3)", "O*": "O to 3 Ru"}, "along_the_path": {"before": {"eV_against_the_top_on_the_structures_mesh": -0.95, "parting_C9–H11_Å": 1.16, "forming_H11–O30_Å": 2.54, "bonded": "Ru to 5 Ru; C to 1 Ru (×5); H to 1 Ru; C to 2 Ru; O to 3 Ru"}, "top": {"eV_against_the_top_on_the_structures_mesh": 0.0, "parting_C9–H11_Å": 1.29, "forming_H11–O30_Å": 1.4, "bonded": "Ru to 5 Ru; C to 1 Ru (×4); C to 2 Ru (×2); O to 2 Ru"}, "after": {"eV_against_the_top_on_the_structures_mesh": -0.85, "parting_C9–H11_Å": 2.23, "forming_H11–O30_Å": 0.98, "bonded": "Ru to 5 Ru; C to 1 Ru (×3); C to 2 Ru (×2); O to 2 Ru"}}, "at_the_top": {"bonds_to_the_slab_Å": {"Ru1–Ru(s)": [2.66, 2.67, 2.68, 2.76, 2.78], "C2–Ru(s)": [2.15], "C5–Ru(s)": [2.41, 2.49], "C9–Ru(s)": [2.19], "C22–Ru(s)": [2.26, 2.49], "C24–Ru(s)": [2.21], "C26–Ru(s)": [2.48], "O30–Ru(s)": [1.97, 2.1]}, "own_bonds_Å": {"C2–C5": 1.43, "Ru1–C7": 2.19, "C5–C7": 1.49, "C7–C9": 1.43, "C9–H11": 1.29, "Ru1–C19": 2.17, "C16–C19": 1.5, "Ru1–C20": 2.3, "C19–C20": 1.43, "C20–C22": 1.48, "C22–C24": 1.43, "C24–C26": 1.41, "Ru1–C28": 2.27, "C19–C28": 1.43, "C26–C28": 1.44}, "bader_charge_e": -0.86, "bader_charges_e": {"Ru1": 0.31, "C2": -0.13, "C5": -0.16, "C7": -0.08, "C9": -0.36, "C12": 0.03, "C16": 0.07, "C19": -0.07, "C20": -0.09, "C22": -0.16, "C24": -0.1, "C26": -0.07, "C28": -0.09, "O30": -0.88}, "work_function_eV": {"the_layer_alone": 5.87, "with_it": 4.8}, "wavenumbers_cm-1": "1101i 47 66 78 92 114 114 130 154 180 184 206 213 225 259 264 267 289 313 334 335 364 382 414 470 478 513 543 564 599 659 689 727 744 760 770 797 817 834 858 874 883 912 923 928 953 970 979 1006 1037 1051 1061 1073 1110 1132 1154 1172 1189 1221 1250 1276 1285 1297 1301 1333 1336 1359 1367 1404 1427 1427 1441 1445 1452 1456 2811 2928 2945 2967 2969 2973 2975 3001 3013 3020 3022 3079 3088 3095 3114", "to_the_nearest_spectators_Å": ["H23–O(l) 2.51", "H6–O(l) 2.58", "C2–O(l) 2.59"]}}, "notes": ["Some of the clean face's values are from a cell of another width."], "notes_on_the_results": {"doubts": ["Ru(CH2CHCHCH2)(PhEt)* on the clean face has a ring that lies on the slab, and holds its Ru by only one carbon, so it's well on the way to splitting."]}, "run_times": ["a search for a fragment's layers with the learned potential PET-MAD (140 atoms): 4,876 s on 16 vCPUs (AMD EPYC).", "anneals by molecular dynamics, and relaxations with a learned potential, and not DFT (110 atoms): 48 s on one shared H100.", "relaxations with a learned potential, and not DFT (110 atoms): 1 s on one shared H100.", "rev-vdW-DF2 relaxation of a slab in our DFT code, 5 runs (110 atoms): 111 to 188 s each on 16 vCPUs (AMD EPYC).", "rev-vdW-DF2 single point on a slab in our DFT code, with a search for lower electronic states, 4 runs (110 to 140 atoms): 81 to 1,042 s each on 16 vCPUs (AMD EPYC).", "a search for a fragment's poses with the learned potential PET-MAD (129 atoms): 3,362 s on 16 vCPUs (Intel Xeon).", "a search for a step's saddles with the learned potential PET-MAD, 2 runs (130 to 140 atoms): 1,783 to 3,600 s each on 16 vCPUs (Intel Xeon).", "a search for a fragment's poses among spectators with the learned potential PET-MAD (139 atoms): 1,771 s on 16 vCPUs (Intel Xeon).", "rev-vdW-DF2 search for a saddle and its ends in our DFT code, with the learned potential PET-MAD choosing the steps (140 atoms): 2,491 s on 16 vCPUs (AMD EPYC).", "r²SCAN+rVV10 single point on a slab in our DFT code, with a search for lower electronic states, 2 runs (110 to 140 atoms): 335 to 376 s each on 16 vCPUs (AMD EPYC).", "optB88-vdW single point on a slab in our DFT code, with a search for lower electronic states, 2 runs (110 to 140 atoms): 96 to 123 s each on 16 vCPUs (AMD EPYC, Intel Xeon).", "RPBE single point on a slab in our DFT code, with a search for lower electronic states, 2 runs (110 to 140 atoms): 61 to 98 s each on 16 vCPUs (AMD EPYC, Intel Xeon).", "rev-vdW-DF2 force constants of an adsorbate by finite differences in our DFT code, 5 runs (140 atoms): 1,451 to 2,269 s each on 16 vCPUs (AMD EPYC, Intel Xeon)."]}